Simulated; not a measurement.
{"fragment": "AlI2", "formula": "AlI2", "face": "D0₂₃-ZrAl₃(110)", "about": "Part of a network of reactions for the thermal atomic layer deposition of ZrAl3 on itself. The slab was cut from the crystal at rev-vdW-DF2's lattice (a = 4.007, c = 17.296 Å), and is 8.6 Å thick, with its lowest 57% of atoms held and Al outermost. In rev-vdW-DF2 it had the lowest surface energy of 26 endings of 5 low-index faces that aren't polar, each in its smallest cell, at chemical potentials midway between those of the film's equilibria with its two neighbouring solids. In rev-vdW-DF2's tests of this slab with Cl, CO and an adatom, a finer k-mesh than the energies' moved an energy of adsorption by up to 0.03 eV (1.9%), a wider cell (where the site was the same) by 0.01 eV (0.7%), and more held layers by 0.05 eV (3.6%), where the percentages are of those energies' mean size. The film is taken to be this form of the crystal, though it may grow in another, or be amorphous.", "method": "Plane-wave PAW DFT. rev-vdW-DF2 made the structures and vibrations, from starts that learned potentials proposed, and r²SCAN+rVV10, optB88-vdW and RPBE are single points on those structures. optB88-vdW is close kin to rev-vdW-DF2, so their agreement shows little, and RPBE has no dispersion, so it binds large fragments too weakly. A star marks what is adsorbed. Each fragment is alone in its cell on a clean face, where a film that grows is crowded and rough. Energies are electronic, with no zero-point energy unless they say so. The slab is Al66Zr18, with its lowest 48 atoms held, in a cell of 1.47 nm² by 25 Å, with a dipole correction. Its k-mesh is 2×2 shifted for structures and 3×3 shifted for energies, which are extrapolated from a Gaussian smearing of 0.2 eV. Each energy had a search for lower electronic states. rev-vdW-DF2's also tested for a magnet, and the other methods have spin only where it found one. Free molecules and solids were relaxed in rev-vdW-DF2 too, in cells and meshes of their own, and each method has one cutoff for them and the slab. Atoms count as bonded within 1.22 times the sum of their covalent radii plus 0.1 Å, and hollows of different stacking aren't told apart. Wavenumbers are with the slab held still, so by the reduced mass the stretch of a bond to one of its atoms is too low, by up to about half where that atom is much the lighter.", "search": "The learned potential PET-MAD relaxed 112 starts, which were made by docking it at random sites. It then tried 64 changes to the lowest. Another learned potential relaxed 144 more starts. DFT relaxed 5 of the proposed structures.", "known_errors": ["Against 9 binding energies of H, O and small molecules on Ru, Rh and Ir, derived from measurements, the mean absolute error was 0.33 eV (29% of the mean size) in rev-vdW-DF2, 0.49 (43%) in r²SCAN+rVV10, 0.33 (29%) in optB88-vdW and 0.29 (25%) in RPBE. In rev-vdW-DF2, all of them were too strong. RPBE's error is mostly that of NH₃ and two alkanes, which it binds too weakly or not at all. In rev-vdW-DF2, 7 differences between them of over 0.2 eV (0.61 on average) were 25% off, and 100% had the right sign. So rev-vdW-DF2 missed our pass mark (0.2 eV and 25%, with differences under 50% off and 85% right in sign). Trends between faces are barely tested. No measured case had a halogen, a precursor or a large ligand, or was on Mo or a compound.", "In all 26 whole reactions that were checked against tabulated enthalpies (of metal halides, carbonyls and RuO₄), all four methods put the way from the gaseous precursor to the film too far uphill, by a mean 1.6 to 1.9 eV a molecule (47% to 57% of the mean size). Their spread doesn't show this error, and how it's shared among the steps is unknown.", "A random 75 early fragments were searched again, about three times as hard and from another seed. In rev-vdW-DF2 that found a state over 0.1 eV lower (3% of a mean formation energy) in 6 of them, by at most 0.8 eV. The larger ones among them had had about 50 to 65 starts on PET-MAD, where later ones have 112."], "first_starts_that_became_something_else_on_PET-MAD": {"AlI* + I*": 22}, "formation_energy_eV": {"reaction": "Al(solid) + 2 HI(g) → AlI2* + H2(g)", "rev-vdW-DF2": -3.58, "r²SCAN+rVV10": -3.69, "optB88-vdW": -3.7, "RPBE": -2.92, "range": "0.78 eV, 22% of their mean size (0.12 eV without RPBE)", "signs": "agree"}, "in_rev-vdW-DF2": {"bonded": "Al to 4 Al and 1 Zr; I to 1 Al (×2)", "bonds_to_the_slab_Å": {"Al1–Zr(s)": [2.71], "Al1–Al(s)": [2.94, 2.94, 2.96, 2.97], "I2–Al(s)": [2.93], "I3–Al(s)": [3.0]}, "own_bonds_Å": {"Al1–I2": 2.67, "Al1–I3": 2.63}, "bader_charge_e": -0.7, "bader_charges_e": {"Al1": 0.71, "I2": -0.71, "I3": -0.71}, "work_function_eV": {"clean": 4.21, "with_it": 4.37}, "d_band_centre_of_the_bonded_atoms_when_clean_eV": 1.24, "largest_move_of_a_slab_atom_Å": 0.11, "wavenumbers_cm-1": "24 27 32 59 66 96 116 277 315", "poses_and_their_eV_above_it_on_the_structures_mesh": [["Al to 4 Al and 1 Zr; I to 1 Al (×2)", 0.0], ["Al to 4 Al and 1 Zr; I to 1 Al (×2)", 0.29]], "structure_Å": "Al1 0.00 0.00 1.21; I2 2.11 0.06 2.85; I3 -2.14 0.17 2.74; Zr(s) 0.11 -0.11 -1.49; Al(s) 2.63 -0.60 0.04; Al(s) 0.61 -2.62 0.03; Al(s) -2.56 0.42 -0.23; Al(s) -0.46 2.50 -0.30"}, "doubts": ["Some of these results are doubtful; see the notes after them."], "notes_on_the_results": {"doubts": ["In DFT 1 of its 5 starts didn't stay whole, and the lowest of those became AlI* + I*, so this minimum may be a high and short-lived one, whose energy is no guide to how strongly the face binds it."]}, "run_times": ["a search for a fragment's poses with the learned potential PET-MAD (87 atoms): 441 s on 16 vCPUs (AMD EPYC).", "relaxations with a learned potential, and not DFT (87 atoms): 7 s on one shared H100.", "rev-vdW-DF2 relaxation of a slab, 6 runs (84 to 87 atoms): 34 to 303 s each on 16 vCPUs (AMD EPYC, Intel Xeon).", "rev-vdW-DF2 single point on a slab, with a search for lower electronic states, 3 runs (84 to 87 atoms): 63 to 459 s each on 16 vCPUs (AMD EPYC, Intel Xeon).", "r²SCAN+rVV10 single point on a slab, with a search for lower electronic states, 2 runs (84 to 87 atoms): 99 to 374 s each on 16 vCPUs (AMD EPYC, Intel Xeon).", "optB88-vdW single point on a slab, with a search for lower electronic states, 2 runs (84 to 87 atoms): 56 to 107 s each on 16 vCPUs (AMD EPYC, Intel Xeon).", "RPBE single point on a slab, with a search for lower electronic states, 2 runs (84 to 87 atoms): 24 to 31 s each on 16 vCPUs (AMD EPYC).", "rev-vdW-DF2 force constants of an adsorbate by finite differences in the DFT code (87 atoms): 156 s on 16 vCPUs (AMD EPYC)."]}